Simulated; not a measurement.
{"formula": "C32H30Cl4N4O4", "space_group": "P-1", "property": "relaxed structure and formation energy", "method": {"name": "r²SCAN+rVV10", "program": "dft", "known_error": "On molecular and organic crystals with hydrogen in our tests, none with a Hubbard U, it put 14 formation energies 0.1 eV per atom below their measured enthalpies, and made volumes 5% too small, on average. Its competing phases and elements may have used any of our builds. Put on one zero, their energies agreed within 0.13 meV per atom in nine of ten, but about one magnetic run in fifty ended in another state."}, "notes": ["The hull is built from a list of measured and predicted phases of these elements, in the same method. Most of those were relaxed by a learned potential and then loosely by DFT, which in a few left the potential's cell as it was.", "The formation energy leaves out zero-point energy, which matters with so much hydrogen.", "The cohesive energy is relative to free atoms, and not to free molecules.", "An organic compound can lie far above the hull and still keep, since its bonds change only over high barriers.", "The groups are judged by their atoms' distances, and leave out bonds to metals.", "A label such as C1 counts that element's sites, in the structure's order.", "The formation energy is relative to graphite, H₂ molecules, O₂ molecules, N₂ molecules and Cl₂ molecules.", "Our list of phases has no other structure of this formula, so none was compared.", "In a crystal of molecules, the gap in r²SCAN+rVV10 was typically 35 to 45% narrower than by G₀W₀ in our tests."], "values": {"formation_energy_eV_per_atom": -0.159, "energy_above_hull_meV_per_atom": 269, "cohesive_energy_eV_per_atom": 4.92, "band_gap_eV": 3.97, "gap_is_direct": false, "least_direct_gap_eV": 4.16, "density_g_per_cm3": 1.46, "volume_Å3_per_atom": 10.42, "magnetic_order": "none", "covalent_groups_of_non_metals_per_formula_unit": {"C7H4Cl2O2": 2, "C18H22N4": 1}, "dimensions_of_bonding": 0, "is_polar": false, "nearest_neighbours_Å": {"H–O": 1.06, "C–H": 1.08, "C–O": 1.22, "C–N": 1.34, "C–C": 1.39, "C–Cl": 1.73}, "neighbours": {"C1, C5, C6, C12, C15 and C16": "1 H at 1.08 to 1.09 Å and 2 C at 1.39 to 1.40 Å (C–C–C 106 to 121°)", "C2 and C14": "3 C at 1.39 to 1.51 Å", "C3": "2 O at 1.22 and 1.31 Å (126° apart) and 1 C at 1.50 Å", "C4 and C8": "2 C at 1.39 Å (122° apart) and 1 Cl at 1.73 to 1.74 Å", "C7": "2 H at 1.09 Å (109° apart), 1 N at 1.45 Å and 1 C at 1.51 Å (N–C–C 111°)", "C9 and C13": "3 H at 1.09 Å and 1 C at 1.48 to 1.49 Å", "C10 and C11": "1 N at 1.34 to 1.35 Å and 2 C at 1.39 to 1.49 Å", "H1, H2, H3, H4, H6, H7, H8, H9, H10, H11, H12, H13, H14 and H15": "1 C at 1.08 to 1.09 Å", "H5": "1 O at 1.06 Å, facing 1 N at 1.53 Å (O–H···N 166°)", "O1": "1 C at 1.22 Å", "O2": "1 H at 1.06 Å and 1 C at 1.31 Å", "N1": "2 C at 1.35 and 1.45 Å and 1 N at 1.35 Å", "N2": "1 C at 1.34 Å and 1 N at 1.35 Å (C–N–N 106°)", "Cl1 and Cl2": "1 C at 1.73 to 1.74 Å"}, "lowest_mixture_of_other_formulas": [{"formula": "C", "share_of_atoms": 0.412}, {"formula": "NH4Cl", "space_group": "P-43m", "share_of_atoms": 0.324, "formation_energy_eV_per_atom": -0.706, "structure_is_from": "the Materials Project"}, {"formula": "H2O", "space_group": "R-3", "share_of_atoms": 0.162, "formation_energy_eV_per_atom": -1.067, "structure_is_from": "the Materials Project"}, {"formula": "CH4", "space_group": "I-43m", "share_of_atoms": 0.101, "formation_energy_eV_per_atom": -0.258, "structure_is_from": "the Materials Project"}], "energy_above_that_mixture_meV_per_atom": 269}, "structure": {"cell": {"a": 7.347, "b": 7.867, "c": 14.016, "alpha": 103.89, "beta": 100.71, "gamma": 91.28}, "sites": [["C", "2i", 0.0313, 0.2486, 0.4212], ["C", "2i", 0.0355, 0.7439, 0.388], ["C", "2i", 0.0767, 0.7426, 0.2867], ["C", "2i", 0.1314, 0.2029, 0.585], ["C", "2i", 0.1656, 0.1967, 0.4902], ["C", "2i", 0.1353, 0.6951, 0.5541], ["C", "2i", 0.1553, 0.6741, 0.0032], ["C", "2i", 0.1667, 0.6933, 0.4593], ["C", "2i", 0.2013, 0.8966, 0.8562], ["C", "2i", 0.2235, 0.965, 0.9663], ["C", "2i", 0.2821, 0.1195, 0.1252], ["C", "2i", 0.2791, 0.1317, 0.0268], ["C", "2i", 0.3277, 0.2588, 0.2206], ["C", "2i", 0.3322, 0.5809, 0.001], ["C", "2i", 0.3792, 0.4957, 0.9104], ["C", "2i", 0.4543, 0.5844, 0.0905], ["H", "2i", 0.057, 0.2436, 0.3471], ["H", "2i", 0.0604, 0.6342, 0.9309], ["H", "2i", 0.0913, 0.7915, 0.8266], ["H", "2i", 0.0859, 0.6468, 0.0609], ["H", "2i", 0.1819, 0.8984, 0.2143], ["H", "2i", 0.1679, 0.0017, 0.819], ["H", "2i", 0.2197, 0.352, 0.227], ["H", "2i", 0.2407, 0.6542, 0.6074], ["H", "2i", 0.2944, 0.1501, 0.4706], ["H", "2i", 0.2834, 0.4902, 0.8406], ["H", "2i", 0.3123, 0.246, 0.002], ["H", "2i", 0.3302, 0.8448, 0.8369], ["H", "2i", 0.346, 0.2018, 0.2852], ["H", "2i", 0.4182, 0.6495, 0.1613], ["H", "2i", 0.4552, 0.3363, 0.2244], ["O", "2i", 0.0415, 0.6124, 0.2167], ["O", "2i", 0.1535, 0.8926, 0.2848], ["N", "2i", 0.1938, 0.8634, 0.0279], ["N", "2i", 0.2313, 0.9549, 0.1249], ["Cl", "2i", 0.2997, 0.141, 0.6724], ["Cl", "2i", 0.3759, 0.6277, 0.4281]], "relaxed_in": "r²SCAN+rVV10", "before_relaxation": {"source": "a measured one from the Crystallography Open Database", "space_group": "P-1", "cell": {"a": 7.578, "b": 7.901, "c": 14.144, "alpha": 103.78, "beta": 101.43, "gamma": 90.51}, "sites": [["C", "2i", 0.0072, 0.2573, 0.422], ["C", "2i", 0.0497, 0.7421, 0.3902], ["C", "2i", 0.0842, 0.7424, 0.2889], ["C", "2i", 0.1127, 0.2124, 0.5834], ["C", "2i", 0.143, 0.2091, 0.4894], ["C", "2i", 0.1545, 0.6953, 0.5547], ["C", "2i", 0.1651, 0.6766, 0.0044], ["C", "2i", 0.1824, 0.6973, 0.4609], ["C", "2i", 0.2115, 0.9046, 0.8624], ["C", "2i", 0.2313, 0.9692, 0.9719], ["C", "2i", 0.2834, 0.1179, 0.1298], ["C", "2i", 0.2825, 0.1319, 0.0336], ["C", "2i", 0.3271, 0.2527, 0.2249], ["C", "2i", 0.3375, 0.5832, 0.0015], ["C", "2i", 0.3764, 0.4886, 0.9127], ["C", "2i", 0.4634, 0.5933, 0.089], ["H", "2i", 0.0268, 0.2574, 0.3577], ["H", "2i", 0.0829, 0.6403, 0.9384], ["H", "2i", 0.102, 0.8276, 0.8353], ["H", "2i", 0.1047, 0.6431, 0.0538], ["H", "2i", 0.184, 0.893, 0.23], ["H", "2i", 0.2029, 0.004, 0.8317], ["H", "2i", 0.2312, 0.335, 0.2277], ["H", "2i", 0.2463, 0.6616, 0.6018], ["H", "2i", 0.2543, 0.1745, 0.4719], ["H", "2i", 0.2918, 0.4801, 0.8522], ["H", "2i", 0.3117, 0.2342, 0.0142], ["H", "2i", 0.3166, 0.8398, 0.848], ["H", "2i", 0.3372, 0.1968, 0.2804], ["H", "2i", 0.4392, 0.6572, 0.1505], ["H", "2i", 0.4417, 0.3155, 0.2295], ["O", "2i", 0.0457, 0.6168, 0.2194], ["O", "2i", 0.1598, 0.8908, 0.2883], ["N", "2i", 0.2004, 0.8652, 0.0306], ["N", "2i", 0.2338, 0.9531, 0.1277], ["Cl", "2i", 0.2823, 0.1534, 0.6692], ["Cl", "2i", 0.3875, 0.6404, 0.4304]]}}, "measured": ["Measured at 173 K: a = 7.578 Å, b = 7.901 Å, c = 14.144 Å, α = 103.78°, β = 101.43° and γ = 90.51° (CrystEngComm, 2006; COD 7203569). The relaxed volume is 4.2% smaller. In the measured cell, the relaxed fractional coordinates put every atom but H within 0.20 Å of its measured place, and every H within 0.37 Å. A measured place of H is often rough, above all where it was found with X-rays, which hardly see H and put it too near the atom that it is bonded to."], "notes_on_the_results": {"notes": ["DFT reaches this structure both by itself and after a learned potential has taken the relaxation's first steps. No distortion of lower symmetry was looked for, except any that an order of spins or orbitals brings, so the crystal may be unstable against one.", "The strongest bonds, judged by their lengths, form separate C₁₈H₂₂N₄ and C₇H₄O₂Cl₂ groups, and the shortest contact between those is H–N at 1.53 Å. Between atoms other than H it is O–N at 2.56 Å.", "No moments survive from a start with parallel spins.", "The band gap is indirect, from the zone-boundary point k = (0.5, −0.5, 0) to Γ. The least direct gap lies at the zone-boundary point k = (0.5, 0.5, −0.5). Here k is in the reciprocal axes of the conventional cell."]}, "run_times": {"relaxation_and_ground_state": ["The learned potential PET-MAD, first guess at the structure, which DFT may not use (74 atoms): 50 s on 4 vCPUs (AMD EPYC).", "r²SCAN+rVV10 single point, 2 runs (74 atoms, spin-polarised): 22 s (18 k-points) and 38 s (12 k-points) on 16 vCPUs (Intel Xeon).", "r²SCAN+rVV10 relaxation, 4 runs (74 atoms): from 28 s (12 k-points, 8 steps) to 57 s (12 k-points, 16 steps) on 16 vCPUs (Intel Xeon), summing to 2.6 min.", "r²SCAN+rVV10 single point with band energies, 2 runs (74 atoms, 18 k-points): 38 s (bands at 36 k-points) and 60 s (bands at 95 k-points) on 16 vCPUs (Intel Xeon).", "Together these used 88 vCPU-minutes."]}}